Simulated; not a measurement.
{"formula": "V3Sb4", "space_group": "C2/m", "property": "electric field gradients and quadrupole couplings", "method": {"name": "r²SCAN", "program": "dft", "known_error": "In our tests on 74 crystals, none a known magnet or with a U, 83 quadrupole couplings lay typically 10% from the measured ones, but small ones can be far off, and in four salts with nearly degenerate d orbitals Fe's Mössbauer splittings were mostly 1.6 to 3 times too large."}, "notes": ["The gradients are for atoms at rest. Vzz is the tensor's principal value of largest size. A coupling is the size of eQVzz/h, for the isotope's tabulated quadrupole moment Q (Stone, IAEA, INDC(NDS)-0833, 2021). A site's number counts its element's sites in the structure's order.", "Spin–orbit coupling is left out, which can move the gradients at and beside Sb. In our tests it moved some heavy elements' by next to nothing, and Bi's in Bi₂Se₃ by over half.", "The gradients are those of the magnetic state, whose order, uneven filling of the orbitals or slight distortion can give a site a gradient or an asymmetry that the structure's symmetry forbids. Where it makes a site's atoms differ, the largest is given. An NQR line leaves out the hyperfine field of that order, which would split it.", "The remaining notes are on the crystal's structure and ground state.", "r²SCAN can give a metal moments that are too large, or that the real one lacks, and can choose the wrong order.", "r²SCAN's large moments on V made several metals' volumes over 5% too large in our tests."], "caution": "Some of these results are doubtful; see the notes after them.", "values": {"sites": {"V1": {"Vzz_1e21_V_per_m2": 1.01, "asymmetry": 0.62, "isotope": "51V", "quadrupole_coupling_size_MHz": 1.27, "highest_NQR_line_MHz": 0.261}, "V2": {"Vzz_1e21_V_per_m2": 4.47, "asymmetry": 0.01, "isotope": "51V", "quadrupole_coupling_size_MHz": 5.62, "highest_NQR_line_MHz": 1.2}, "Sb1": {"Vzz_1e21_V_per_m2": -25.9, "asymmetry": 0.47, "Vzz_axis": "at 17° to its shortest bond (to V)", "isotope": "121Sb", "quadrupole_coupling_size_MHz": 341, "highest_NQR_line_MHz": 98.2}, "Sb2": {"Vzz_1e21_V_per_m2": 18.6, "asymmetry": 0.98, "isotope": "121Sb", "quadrupole_coupling_size_MHz": 244, "highest_NQR_line_MHz": 64.7}}}, "structure": {"cell": {"a": 12.82, "b": 4.362, "c": 5.543, "beta": 105.99}, "sites": [["V", "2a", 0, 0, 0], ["V", "4i", 0.2121, 0, 0.3652], ["Sb", "4i", 0.1784, 0, 0.8343], ["Sb", "4i", 0.4358, 0, 0.6782]], "relaxed_in": "r²SCAN", "starting_structure": "a calculated one from the Alexandria database"}, "ground_state": {"method": "r²SCAN", "program": "dft", "energy_above_hull_meV_per_atom": 0, "magnetic_order": "antiferromagnetic"}, "notes_on_the_results": {"notes": ["By Löwdin's projections, Sb1's p orbital along the axis of Vzz holds 1.32 electrons, and the two across it 1.09 each on average; Sb2's p orbital along the axis of Vzz holds 1.05 electrons, and the two across it 1.27 each on average. These counts move charge from anions to cations, so they compare only between sites with like neighbours, and to about 0.03 electron. In our tests such counts followed large changes of a gradient, but not always those of about 10%.", "At V1 and V2, a coarser mesh of k-points may change the gradient by up to a quarter, or by 0.04 × 10²¹ V/m² where it is small.", "Where the asymmetry is near 1, Vzz's sign and axis say little."]}, "run_times": {"this_property": ["r²SCAN single point with electric field gradients, 2 runs (14 atoms, spin-polarised): 61 s (400 k-points) and 86 s (675 k-points) on 16 vCPUs (AMD EPYC).", "r²SCAN single point (14 atoms, 400 k-points, spin-polarised): 79 s on 16 vCPUs (AMD EPYC).", "Together these used 60 vCPU-minutes."]}}